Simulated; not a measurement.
{"formula": "Ba2YGaTe5", "space_group": "Cmc2_1", "property": "point defect", "of": {"defect": "Ba vacancy", "site": ["Ba", "4a", 0, 0.1268, 0.3612]}, "method": {"name": "r²SCAN+rVV10 supercell at one k-point, searched from several starting structures in PBEsol, corrected for its size, and set against HSE06's band edges", "program": "VASP 6.6.1, with our DFT code for the band edges and the permittivity, and pydefect 0.10.1 for the correction", "known_error": "This sort of defect wasn't checked systematically, but donors' levels deeper than 0.1 eV were 0.4 eV from measured ones on average, and anion vacancies' 0.6 eV, and localised holes were up to 0.8 eV too deep; formation energies were 0.5 eV off for Schottky and Frenkel pairs, nearly all in halides, and a like calculation of neutral oxygen vacancies was 0.8 eV off."}, "notes": ["Charges from +4 to −2 were calculated, in a supercell of 54 atoms whose images lie 12.1 Å apart. There, at one mean-value k-point, away from Γ, VASP relaxed 40 defect structures with PBEsol, and then, with r²SCAN+rVV10, the best at each charge that the defect held. A relaxation stops, often at its first step in the second functional, once it is predicted to gain under 4 meV more in the first or 8 meV in the second, and that gain is counted. One that runs out of steps may have up to 50 meV left. The size correction (after Kumagai and Oba) uses a static permittivity of 13.4 to 14.4 by axis. Of two sites it is on the one that is lowest at a charge of −2, by 0.02 eV in PBEsol. Its other charges were started only there, and on another site its levels may differ.", "The remaining notes are on the crystal's structure and ground state.", "Without spin–orbit coupling, a narrow gap in r²SCAN+rVV10 of a compound of Sb, Te, Hg or Tl can be too wide as well as too narrow.", "With spin–orbit coupling a gap in r²SCAN+rVV10 is usually too narrow, so it needn't be nearer the real one than the gap without."], "caution": "Some of these results are doubtful; see the notes after them.", "values": {"host_band_gap_eV": 1.08, "stable_charges": [2, 0, -1, -2], "further_charges_may_be_stable": true, "transition_levels": [{"charges": "+2/0", "above_valence_band_eV": 0.28, "below_conduction_band_eV": 0.8}, {"charges": "0/-1", "above_valence_band_eV": null, "below_conduction_band_eV": null}, {"charges": "-1/-2", "above_valence_band_eV": 0.6, "below_conduction_band_eV": 0.48, "kind": "hole localised at the defect"}], "formation_energy_with_fermi_level_at_valence_band_top_eV": {"+2": 1.37, "0": 1.94, "-1": 2.29, "-2": 2.88}, "formation_energy_with_fermi_level_in_mid_gap_eV": 1.75, "growth_for_these_energies": {"favours_the_defect": "most", "chemical_potentials_from_elements_at_0_K_eV": {"Ba": -4.16}, "in_equilibrium_with": ["solid BaGa₂Te₄ (structure by analogy)", "solid BaY₂Te₄ from the Materials Project", "solid BaTe₂ from the Materials Project"]}, "opposite_growth": {"chemical_potentials_from_elements_at_0_K_eV": {"Ba": -3.59}, "in_equilibrium_with": ["solid BaTe from the Materials Project", "solid BaY₂Te₄ from the Materials Project", "solid GaTe from the Materials Project"], "adds_to_formation_energy_eV": 0.57}, "unpaired_electrons": {"+2": 0, "0": 0, "-1": 1, "-2": 0}, "capture_of_a_carrier": {"charge_before": -1, "captures": "electron", "zero_phonon_line_eV": 0.48, "relaxation_energy_eV": 0.37, "mean_phonon_energy_meV": 14, "huang_rhys_factor": 26.3, "classical_barrier_to_nonradiative_capture_eV": 0.01, "emission_peak_if_radiative_eV": null, "emission_width_at_300_K_eV": null}}, "structure": {"cell": {"a": 4.467, "b": 20.16, "c": 14.149}, "sites": [["Ba", "4a", 0, 0.1215, 0], ["Ba", "4a", 0, 0.1268, 0.3612], ["Y", "4a", 0, 0.204, 0.6625], ["Ga", "4a", 0, 0.4405, 0.2609], ["Te", "4a", 0, 0.0439, 0.653], ["Te", "4a", 0, 0.2969, 0.0175], ["Te", "4a", 0, 0.3126, 0.3168], ["Te", "4a", 0, 0.3518, 0.6795], ["Te", "4a", 0, 0.4984, 0.9207]], "relaxed_in": "r²SCAN+rVV10", "starting_structure": "a measured one from the Crystallography Open Database"}, "ground_state": {"method": "r²SCAN+rVV10", "program": "our DFT code", "energy_above_hull_meV_per_atom": 0, "magnetic_order": "none"}, "notes_on_the_results": {"notes": ["Aligned by the mean electrostatic potential, HSE06's valence-band top lies 0.23 eV below r²SCAN+rVV10's, and its conduction-band bottom 0.17 eV above r²SCAN+rVV10's, whose gap is 0.68 eV with the supercell's settings. These values leave out spin–orbit coupling, which narrows the ground state's gap by 0.23 eV. Unless it is said below, a deep level stays put while those edges move, so its depth changes by that edge's shift.", "The level (+2/0) takes more than one electron at once, and there the charge +1 lies at most 0.28 eV higher (which is what a free hole adds to the charge of 0), so the size of any negative U isn't known. The level (0/−1) isn't settled, since if the localised hole comes out too deep, it comes out too near the valence band. The crossing (0/−2) doesn't depend on that, and lies 0.47 eV above the valence-band top. At the level (−1/−2) the hole is localised on a pair of Te that were 4.36 Å apart. Its energy is taken from the orbital that it empties, in the distorted cell with that orbital filled, since r²SCAN would spread it out, and moves with the valence-band top from r²SCAN to HSE06.", "At a charge of −2, its 7 nearest Te (at first 3.43 to 3.80 Å away) move by under 0.05 Å on average. At a charge of 0, one Te atom nearby moves 2.1 Å towards the site, and then has 1 Ga at 2.66 Å, 1 Te at 2.79 Å and 1 Ba at 3.51 Å. At a charge of +2, one Te atom nearby moves 4.3 Å, into the empty site, and then has 4 Te at 2.95 to 3.05 Å. At a charge of −1 the defect has the localised hole. It is shared by two Te, which close from 4.36 to 3.97 Å and hold 36% of its orbital each.", "At a charge of −1 the defect can capture an electron from the conduction-band bottom, which frees 0.48 eV. The atoms then move, by 4.9 amu^½ Å in mass-weighted distance, and give 0.37 eV to phonons, so the emission peaks at 0.11 eV. Of that relaxation, 0.10 eV is the correction for the cell's size, mostly for the ions' polarisation beyond it. The motion and its forces are only those within the cell. By the forces that set off that motion, the phonons' mean energy is 14 meV, and so the Huang–Rhys factor is 26. That makes the band 0.17 eV wide at half its height in the cold, and 0.33 eV at 300 K. The two states' parabolas cross 0.01 eV up, which is the classical barrier to capture without light. Any error in HSE06's gap passes into these energies. Stiff modes rule the phonons' mean energy, so the Huang–Rhys factor is a lower bound. By these energies so much of what the capture frees goes to phonons that it would hardly give light, so its peak and width are only for information. In our tests in GaN, this method's emission peaks were 0.15 to 0.9 eV too low.", "At a charge of +2 at least one starting structure didn't settle, or rearranged the whole cell, and is left out. At a charge of 0 or above, the vacancy's holes can bond the anions around it in many ways. So further starting structures brought those anions together, or moved one towards the empty site. The most promising new structures, if any, were also relaxed in r²SCAN+rVV10, and count where it finds them clearly lower. A still lower one isn't ruled out. That near the valence-band top, and at so high a charge, (+2/0) may not lie in the gap at all, given the error of the correction for the cell's size.", "These numbers aren't settled, and are only for information. Counted from the valence-band top, the runs put the level (0/−1) at 0.35 eV.", "The charge −1 is stable by only 0.12 eV, which is within this method's error, so it may not be stable at all. At a charge of +2 it has in effect become Te on Ba's site beside a vacancy of Te. No barrier to that change was calculated, so a plain vacancy may persist, with other levels. Only the nearest neighbours are listed, so longer bonds may be left out."]}, "run_times": {"this_property": ["Our DFT code, r²SCAN single point (18 atoms, 20 k-points): 29 s on 4 vCPUs (AMD EPYC).", "Our DFT code, r²SCAN single point (18 atoms, 81 k-points): 22 s on 16 vCPUs (AMD EPYC).", "Our DFT code, r²SCAN single point with band energies, 2 runs (18 atoms, 40 k-points): 23 s (bands at 16 k-points) and 54 s (bands at 66 k-points) on 16 vCPUs (AMD EPYC).", "Our DFT code, r²SCAN single point with band energies (18 atoms, 40 k-points, bands at 4 k-points): 37 s on 4 vCPUs (AMD EPYC 9R45).", "Our DFT code, HSE06 single point with band energies (18 atoms, 24 k-points, bands at 1 k-point): 4.0 min on 32 vCPUs (AMD EPYC).", "Our DFT code, r²SCAN DFPT Γ-point phonons, permittivity and Born charges with their ground state (18 atoms, 81 k-points, further k-points of its own for the field's response): 16 s on one H100 GPU.", "pydefect, finite-size charge corrections, 37 runs: 2 to 6 s each on 4 vCPUs, summing to 1.8 min.", "Its runs, timed or not, include those on the perfect crystal, and any on an element, but not those behind its hull of competing phases."]}}